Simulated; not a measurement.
{"material": "amorphous Si₄₇C₂₄H₂₀N₉ at 2.369 g/cm³", "family": "covalent amorphous films", "design": {"base": "Si", "second": "C", "second_percent": 24, "third": "H", "third_percent": 20, "fourth": "N", "fourth_percent": 9, "packing": 97}, "nominal_atomic_percent": {"C": 24.0, "H": 20.0, "N": 9.0, "Si": 47.0}, "method": "One cell of this glass, which learned potentials quenched from the melt and DFT then relaxed. One cell's values scatter about the glass's. Springs hindered gas molecules from forming while it was hot, and where there is Si they also hinder any O from bonding to C or H. The density is an input. So fast a quench leaves far more dangling bonds than a real film has, and the composition may really crystallise or unmix. VASP then calculated the cells in r²SCAN+rVV10 at one k-point, without spin. A cell counts as relaxed if no force is over 0.15 eV/Å. A learned potential proposes how the ions follow a strain or a field, and directions in which it slides are pinned. That can leave one cell's modulus a fifth too high. The moduli are Voigt's averages, an upper bound. Neighbours are counted within 0.4 Å of the sum of their covalent radii but not across four-membered rings, and their means are over the atoms other than hydrogen. The mean bond length averages each kind of bond's median, and leaves out bonds to hydrogen. The formation energy is from the elements' crystals and molecules, whose runs had their own cutoff and k-meshes, with no correction. The electrons' responses are plain r²SCAN's. The spectrum is of independent electrons on a finer mesh, with the empty bands raised by HSE06's shift. The index is at 633 nm, from ε∞ in a finite field, with that spectrum's dispersion. A defect's absorption can pull a cell's index below √ε∞.", "check_against_measurements": {"summary": "Against measurements on deposited films, at their measured densities, this method's mean error, and its root-mean-square error in a change, were: Young's modulus 15% high and 31% (9 cases, and 4 with no value); index 31% high and 76% (10 cases, and 7 with no value); dielectric constant κ 4% low and 23% (13 cases, and 1 with no value). Over amorphous materials of all sorts, they were 1% high and 2% for 50 bond lengths, and 1% high and 13% for 53 coordination numbers. The index did no better than predicting no change. No formation energy or thermal conductivity was compared.", "properties": {"Young's modulus": {"bar": "missed, with an error in a change of 31%, against a bar of 22% and 143% for predicting no change", "least_change_taken_as_resolved": "37%"}, "dielectric constant κ": {"bar": "missed, with an error in a change of 23%, against a bar of 15% and 40% for predicting no change", "least_change_taken_as_resolved": "27%"}, "mean bond length": {"bar": "missed, with an error in a change of 2.7% among films, against a bar of 2% and 22% for predicting no change", "least_change_taken_as_resolved": "4%"}, "mean coordination number": {"bar": "missed, with an error in a change of 13% (15% among films), against a bar of 10% and 69% for predicting no change", "least_change_taken_as_resolved": "17%"}}, "failed": {"refractive index": "an error in a change of 76%, against a bar of 3.5% and 18% for predicting no change"}}, "atoms_in_the_cell": {"C": 29, "H": 24, "N": 10, "Si": 56}, "density_g_per_cm3": 2.369, "youngs_modulus_gpa": 141.617, "mean_coordination": 3.874, "mean_bond_length_angstrom": 2.021, "formation_energy_ev_per_atom": 0.015, "pressure_gpa": -2.667, "bulk_modulus_gpa": 85.16, "shear_modulus_gpa": 57.905, "failures": [], "structure_from_the_learned_potential": {"cubic_cell_side_angstrom": 11.349, "positions_angstrom": {"C": [[11.054, 2.467, 3.768], [4.57, 0.325, 4.083], [7.869, 0.505, 6.472], [7.412, 5.905, 4.416], [11.024, 10.767, 2.865], [1.953, 2.422, 8.289], [2.736, 6.162, 2.44], [7.36, 1.069, 3.211], [4.162, 4.052, 1.19], [6.607, 1.0, 6.297], [3.525, 0.357, 6.841], [2.569, 3.48, 3.864], [5.678, 11.17, 1.149], [4.712, 3.179, 7.394], [9.398, 5.739, 5.864], [1.158, 11.085, 3.214], [5.51, 3.304, 3.88], [5.106, 4.661, 4.572], [10.831, 2.135, 6.803], [0.558, 10.941, 7.765], [7.897, 5.566, 5.822], [1.107, 3.683, 1.206], [7.519, 4.089, 6.1], [1.352, 0.188, 4.713], [2.424, 2.666, 5.22], [5.933, 5.863, 4.086], [8.645, 11.152, 7.588], [3.517, 8.813, 3.604], [2.647, 6.361, 5.389]], "H": [[5.461, 6.761, 4.513], [1.365, 8.345, 8.39], [4.503, 3.415, 0.375], [8.724, 9.802, 9.92], [5.853, 5.976, 2.998], [8.004, 5.347, 3.68], [5.206, 10.242, 0.797], [9.746, 6.768, 5.744], [6.357, 3.535, 3.222], [7.999, 3.765, 7.03], [4.927, 4.82, 1.319], [9.809, 5.357, 6.795], [10.179, 3.069, 4.036], [7.731, 6.976, 4.16], [8.479, 0.574, 5.562], [7.866, 3.423, 5.3], [8.488, 3.513, 2.588], [8.061, 10.228, 1.708], [0.364, 7.137, 1.588], [9.915, 2.622, 6.454], [10.575, 5.291, 3.214], [0.199, 4.174, 0.823], [5.047, 7.57, 1.515], [9.866, 5.152, 5.074]], "N": [[10.149, 8.579, 8.069], [2.214, 9.208, 6.187], [9.16, 8.636, 3.345], [6.466, 9.546, 3.606], [7.945, 8.925, 5.973], [0.221, 5.272, 3.447], [6.541, 9.257, 8.459], [10.624, 9.649, 5.588], [5.043, 9.301, 6.027], [0.848, 8.262, 3.752]], "Si": [[3.287, 5.22, 4.158], [2.989, 2.486, 9.889], [4.331, 0.734, 2.21], [3.94, 6.355, 8.957], [9.079, 8.389, 1.49], [4.902, 9.829, 4.357], [10.371, 0.701, 7.984], [0.398, 9.21, 11.01], [3.607, 10.003, 9.453], [0.197, 3.116, 8.305], [2.154, 0.311, 1.558], [1.951, 9.443, 2.807], [7.148, 7.834, 11.164], [5.11, 1.309, 7.418], [0.297, 9.329, 8.708], [8.237, 2.172, 11.024], [11.19, 6.967, 10.831], [7.059, 4.019, 10.02], [0.853, 10.309, 6.039], [7.794, 8.786, 4.304], [1.239, 2.088, 0.18], [6.944, 10.844, 2.44], [6.55, 0.483, 10.857], [5.672, 4.357, 6.355], [2.896, 3.377, 6.931], [0.9, 3.705, 3.039], [0.562, 5.457, 8.364], [3.669, 9.847, 6.996], [2.433, 8.039, 4.957], [4.764, 4.037, 9.135], [4.075, 2.967, 2.72], [2.531, 9.437, 0.481], [10.297, 1.13, 2.688], [10.084, 6.96, 8.796], [7.876, 6.231, 9.229], [10.343, 10.393, 1.042], [0.623, 1.891, 5.259], [2.538, 5.72, 7.064], [10.522, 1.874, 10.113], [5.392, 8.422, 9.589], [10.651, 9.278, 3.917], [7.399, 5.634, 0.269], [3.671, 7.737, 2.055], [4.66, 0.766, 9.619], [9.377, 9.497, 6.813], [0.988, 6.678, 2.852], [6.099, 1.507, 4.48], [8.303, 2.12, 2.071], [6.421, 8.631, 6.868], [9.583, 6.095, 1.033], [7.641, 10.453, 9.133], [3.076, 0.866, 5.125], [1.96, 5.962, 10.282], [6.657, 6.329, 7.157], [2.161, 0.564, 8.141], [2.539, 4.91, 0.944]]}}, "structure_relaxed_by_dft": {"cubic_cell_side_angstrom": 11.349, "positions_angstrom": {"C": [[10.934, 2.511, 3.923], [4.63, 0.374, 4.111], [7.889, 0.468, 6.567], [7.438, 5.848, 4.252], [10.897, 10.851, 2.847], [1.998, 2.368, 8.325], [2.735, 6.19, 2.417], [7.71, 1.103, 3.331], [4.163, 4.066, 1.204], [6.636, 0.986, 6.349], [3.522, 0.347, 6.837], [2.531, 3.467, 3.853], [5.764, 11.268, 1.236], [4.741, 3.179, 7.362], [9.394, 5.724, 5.749], [1.078, 11.135, 3.178], [5.537, 3.283, 3.834], [5.121, 4.662, 4.489], [10.826, 2.09, 6.888], [0.56, 10.889, 7.762], [7.896, 5.528, 5.67], [1.076, 3.649, 1.215], [7.535, 4.054, 5.982], [1.334, 0.193, 4.702], [2.413, 2.678, 5.242], [5.95, 5.853, 3.962], [8.647, 11.062, 7.671], [3.515, 8.868, 3.606], [2.678, 6.359, 5.38]], "H": [[5.499, 6.768, 4.386], [1.443, 8.345, 8.471], [4.545, 3.436, 0.397], [8.714, 9.545, 9.962], [5.832, 5.935, 2.871], [7.957, 5.165, 3.558], [5.31, 10.3, 0.942], [9.727, 6.761, 5.617], [6.37, 3.501, 3.148], [8.021, 3.732, 6.911], [4.904, 4.862, 1.343], [9.789, 5.356, 6.696], [10.181, 3.215, 4.306], [7.85, 6.828, 3.942], [8.548, 0.572, 5.693], [7.869, 3.379, 5.179], [8.356, 3.668, 2.448], [8.137, 10.281, 1.782], [0.33, 7.164, 1.604], [9.919, 2.597, 6.533], [10.552, 5.318, 3.157], [0.18, 4.133, 0.787], [5.371, 7.765, 1.533], [9.886, 5.138, 4.971]], "N": [[10.208, 8.496, 8.024], [2.221, 9.206, 6.192], [9.128, 8.617, 3.361], [6.498, 9.64, 3.667], [7.934, 8.859, 6.027], [0.197, 5.272, 3.412], [6.511, 9.125, 8.558], [10.592, 9.67, 5.575], [5.061, 9.306, 6.062], [0.824, 8.289, 3.756]], "Si": [[3.278, 5.226, 4.115], [3.083, 2.529, 9.893], [4.319, 0.741, 2.237], [3.944, 6.367, 8.999], [8.957, 8.444, 1.489], [4.908, 9.867, 4.388], [10.391, 0.635, 8.038], [0.317, 9.247, 11.04], [3.588, 10.091, 9.467], [0.235, 3.063, 8.383], [2.132, 0.306, 1.58], [1.91, 9.47, 2.849], [6.595, 7.945, 0.474], [5.105, 1.303, 7.439], [0.316, 9.286, 8.726], [8.259, 2.166, 10.942], [11.121, 6.999, 10.833], [7.079, 4.001, 9.963], [0.843, 10.297, 6.029], [7.831, 8.914, 4.361], [1.32, 2.075, 0.173], [7.045, 10.924, 2.523], [6.624, 0.448, 10.875], [5.683, 4.334, 6.271], [2.914, 3.371, 6.941], [0.825, 3.663, 3.053], [0.614, 5.387, 8.339], [3.672, 9.848, 7.02], [2.455, 8.043, 4.961], [4.816, 4.063, 9.103], [4.061, 2.964, 2.726], [2.456, 9.446, 0.483], [9.894, 1.144, 3.106], [10.148, 6.862, 8.731], [7.997, 5.947, 8.92], [10.195, 10.503, 0.952], [0.603, 1.895, 5.331], [2.562, 5.729, 7.071], [10.566, 1.765, 10.173], [5.331, 8.391, 9.709], [10.619, 9.319, 3.893], [7.449, 5.917, 11.202], [3.567, 7.852, 1.964], [4.735, 0.799, 9.659], [9.394, 9.444, 6.833], [0.969, 6.689, 2.843], [6.203, 1.539, 4.523], [8.373, 2.275, 1.918], [6.394, 8.57, 6.918], [9.472, 6.178, 0.995], [7.666, 10.306, 9.22], [3.071, 0.887, 5.132], [1.923, 5.953, 10.298], [6.683, 6.278, 7.036], [2.166, 0.498, 8.16], [2.512, 4.906, 0.952]]}}, "run_times": ["melt and quenches on learned NEPs in LAMMPS, and an anneal on PET-MAD-S 1.6, 6 runs (117 to 119 atoms): 5,128 to 5,593 s each on 4 vCPUs (AMD EPYC).", "r²SCAN+rVV10 relaxation in VASP, 6 runs (117 to 119 atoms): 443 to 1,067 s each on 16 vCPUs (AMD EPYC, Intel Xeon).", "r²SCAN response to a field in VASP, 4 runs (117 atoms): 902 to 2,456 s each on 16 vCPUs (AMD EPYC, Intel Xeon).", "r²SCAN+rVV10 force constants in VASP, 4 runs (117 atoms): 525 to 699 s each on 16 vCPUs (AMD EPYC).", "r²SCAN+rVV10 elastic constants in VASP, 6 runs (117 to 119 atoms): 635 to 1,097 s each on 16 vCPUs (AMD EPYC, Intel Xeon).", "HSE06 levels in VASP, 4 runs (117 atoms): 107 to 167 s each on 16 vCPUs (AMD EPYC, Intel Xeon).", "r²SCAN optical spectrum in VASP, 4 runs (117 atoms): 333 to 592 s each on 16 vCPUs (AMD EPYC, Intel Xeon)."]}